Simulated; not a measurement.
{"formula": "Ta3Se8Br6", "space_group": "P-1", "property": "orbital make-up of the electronic states", "method": {"name": "r²SCAN+rVV10, with Löwdin's projections of the states", "program": "our DFT code", "known_error": "In our tests on 61 crystals, our DFT code and VASP agreed within 0.05 eV on a centre and 1 point on a share nine times in ten, but another choice of orbitals often changes a share by 10 to 60% of itself, and typically moves a centre by 0.1 eV, or by 0.3 for an early metal's d and 0.7 for a metal's p."}, "notes": ["Our DFT code projects the states on free atoms' orbitals, made orthogonal by Löwdin's method, and our own script averages over energy, so counts and shares are approximate.", "A shell's centre is the mean energy of the middle 80% of its filled states, over all its element's atoms, and its marks are the means around their 10% and 90% points. Its count includes its share of the bonds, so a formally empty shell has one too.", "Energies are from the Fermi level, and states are counted down to −17 eV. A shell may have gaps between its marks, so its centre is a mean and needn't be a level. Weight in a distant band can pull a mark far out, and the centre too.", "Densities of states are of both spins, and are converged to about 5%, except beside narrow peaks and in dips. Those at the Fermi level are averaged over about 0.1 eV, so beside a steep edge they take in its tail.", "The rest of the states lies in shells that aren't named, such as most elements' outer s, or in no orbital, as between the atoms. Most metals' empty p shells aren't projected on, so their neighbours' counts and shares take in part of that weight.", "These states are calculated without spin–orbit coupling, which would split Br 4p, Se 4p and Ta 5d."], "caution": "The crystal's structure or ground state is in some doubt; see the notes after the results.", "structure": {"cell": {"a": 7.203, "b": 11.216, "c": 12.872, "alpha": 70.66, "beta": 77.44, "gamma": 81.66}, "sites": [["Ta", "2i", 0.0015, 0.4987, 0.1258], ["Ta", "2i", 0.0013, 0.4985, 0.377], ["Ta", "2i", 0.4059, 0.0013, 0.7428], ["Se", "2i", 0.0084, 0.7011, 0.4395], ["Se", "2i", 0.0731, 0.3012, 0.0474], ["Se", "2i", 0.2251, 0.6179, 0.1824], ["Se", "2i", 0.2279, 0.6193, 0.6962], ["Se", "2i", 0.2608, 0.3941, 0.7419], ["Se", "2i", 0.2708, 0.3935, 0.256], ["Se", "2i", 0.2795, 0.5552, 0.4506], ["Se", "2i", 0.2934, 0.4571, 0.9757], ["Br", "2i", 0.1218, 0.106, 0.8433], ["Br", "2i", 0.181, 0.9261, 0.6563], ["Br", "2i", 0.3063, 0.1007, 0.3543], ["Br", "2i", 0.3689, 0.7976, 0.9037], ["Br", "2i", 0.3844, 0.9219, 0.1668], ["Br", "2i", 0.4373, 0.1952, 0.5717]], "relaxed_in": "r²SCAN+rVV10", "starting_structure": "a calculated one from the Materials Project"}, "values": {"filled_shells": {"Ta 5d": {"electrons_per_atom": 3.7, "centre_eV": null, "lower_mark_eV": null, "upper_mark_eV": -1.4}, "Se 4p": {"electrons_per_atom": 4.1, "centre_eV": -3.74, "lower_mark_eV": null, "upper_mark_eV": -1.6}, "Br 4p": {"electrons_per_atom": 5.3, "centre_eV": -3.06, "lower_mark_eV": -5.0, "upper_mark_eV": -1.7}}, "states_at_the_fermi_level_per_eV_per_atom": 0.057, "mean_states_per_eV_per_atom_in_ranges_from_the_fermi_level": {"−1.5 to 0 eV": 0.2, "−0.3 to 0 eV": 0.064, "0 to 0.3 eV": 0.063, "0 to 1.5 eV": 0.32}, "shares_at_the_fermi_level_percent": {"Ta 5d": 55, "Se 4p": 41, "Br 4p": 1, "the rest": 2}, "states_at_the_fermi_level_per_eV_per_atom_of_its_element": {"Ta 5d": 0.18, "Se 4p": 0.05, "Br 4p": 0.002}}, "ground_state": {"method": "r²SCAN+rVV10", "program": "our DFT code", "energy_above_hull_meV_per_atom": 0, "magnetic_order": "none"}, "notes_on_the_results": {"notes": ["Part of Ta 5d lies far down, among the s bands, which pull its lower mark down to −10.6 eV, and can pull its centre too, which comes out at −3.90 eV, so neither is given as a value.", "Part of Se 4p lies far down, among the s bands, which pull its lower mark down to −6.5 eV, so that isn't given as a value.", "Within 1.5 eV of the Fermi level the density of states, per eV and atom and averaged over about 0.1 eV, is highest (0.90) at the lower end of that range. Within 1.5 eV of the Fermi level it is lowest (0.036) at −0.85 eV.", "The remaining notes are on the crystal's structure and ground state.", "The ground state's bands, in r²SCAN+rVV10, touch or overlap only slightly, and that functional can close a real gap."]}, "run_times": {"this_property": ["Our DFT code, r²SCAN+rVV10 single point with density of states (34 atoms, 60 k-points, 420-point k-mesh for the density of states): 8.7 min on 16 vCPUs (AMD EPYC)."]}}